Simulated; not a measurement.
{"reaction": "SiMe3(OEt) + H2O → SiMe2(OH)(OEt) + CH4", "what": "Exchange of Me in ethoxytrimethylsilane with H2O, in the gas", "ligands": {"Me": "methyl", "OEt": "ethoxo", "OH": "hydroxo"}, "about": "Each species is calculated as one uncharged molecule in vacuum, in its lowest form found, whatever its form in a real solid, liquid or vapour. Molecules are chosen to fill series, and some have never been made.", "series": ["Exchange of Me in SiMe3Z with H2O, in the gas", "Exchange of Me in SiMe3(OEt) with a co-reactant, in the gas"], "method": {"program": "The DFT code, in Gaussian basis sets, with all electrons and scalar relativity (X2C).", "structures": "Shapes, conformers and spins were searched with the learned potential OrbMol-v2. The lowest few of each spin were then relaxed in PBE0-D3(BJ), which also gave the harmonic vibrations. That used x2c-TZVPPall on C and H, and the energies' basis on other atoms.", "energies": "Single points on those structures, each with a search for lower electronic states, in x2c-TZVPPall (quadruple zeta from K on) with added diffuse functions, and with no counterpoise correction. Open shells are unrestricted, and so is a singlet where that lowers it. Each species has the spin that is lowest in ωB97M-V, which is the main method. ωB97M(2) is a double hybrid.", "CCSD(T)": "On restricted Hartree–Fock orbitals, in x2c-TZVPPall, plus MP2's change on going to x2c-QZVPPall with added diffuse functions. Hf to Hg instead have cc-pwCVTZ-PP and cc-pwCVQZ-PP, with core potentials. The valence is correlated, with any shells just under it, and the rest is frozen. It isn't extrapolated to a complete basis.", "thermal_terms": "An ideal gas at 1 bar, of rigid rotors with PBE0-D3(BJ)'s unscaled harmonic vibrations. The entropy of modes under about 100 cm⁻¹ is damped by Grimme's formula. Only one conformer counts, so entropies and free energies of floppy molecules are rough. All the methods share these terms, and the spin–orbit shift.", "charges_and_bond_orders": "Intrinsic charges and spin populations come from the DFT code's own form of intrinsic atomic orbitals, and bond orders are Wiberg–Mayer indices in similar orbitals.", "spin_orbit_coupling": "Only degenerate radicals' first-order lowering is counted, from their PBE0 orbitals, or for a free atom from the DFT code's built-in PBE atom."}, "check_against_measurements": "On 30 measured exchange enthalpies (nearly all the mean, per ligand, of replacing all of a centre's halides, methyls or hydrides with HF or water), ωB97M-V is off by a mean of 5 kJ/mol (11%), and passes the marks that were set beforehand. Its changes between like molecules are 19% off, and 58 of the 58 clear ones have the right sign. The other methods' mean errors are PBE0-D3(BJ) 15% on 32, r²SCAN-D4 10% on 32, ωB97M(2) 9.7%, CCSD(T) 7.6%. Cases that the two ωB97M functionals were probably fitted to don't count for those.", "check_of_the_search": "Of 139 random reactions that were searched again, with 2.5 times the effort and other random starts, 0 of 263 species and 2 of 32 saddles came out over 4 kJ/mol lower. The largest fall in a barrier was 41 kJ/mol (13%). The reaction enthalpies moved by a mean of 0.1 kJ/mol (0.04%). That leaves out 1 whose repeat hadn't ended.", "products_less_reactants": {"enthalpy_at_298_K_kJ_per_mol": {"ωB97M-V": -113.1, "PBE0-D3(BJ)": -106.1, "r²SCAN-D4": -116.6, "ωB97M(2)": -114.0, "CCSD(T)": -114.5}, "agreement": "The 5 values agree on its sign. They span 10 kJ/mol, or 9% of ωB97M-V's.", "its_parts_kJ_per_mol": {"ωB97M-V electronic energy": -114.6, "spin–orbit shift": 0.0, "PBE0-D3(BJ) zero-point energy": 2.9, "heating to 298 K": -1.4}, "PBE0-D3(BJ)_entropy_at_298_K_J_per_mol_K": -7, "ωB97M-V_Gibbs_energy_at_1_bar_kJ_per_mol": {"298 K": -111, "500 K": -109, "700 K": -108}, "D3(BJ)_dispersion's_part_of_PBE0's_value_kJ_per_mol": 3.8}, "barrier": {"path": "One step, in the reactant's spin, in which one molecule of the co-reactant binds to the centre, and passes a hydrogen to the leaving ligand's donor atom. No other mechanism was searched, and one may be faster. Any complex of the two reactants isn't calculated here. Where a Lewis acid meets a base such as NH3 or H2O, the barrier from their complex can be higher by 100 kJ/mol or more.", "search": "It's the lowest found in 32 tries with the learned potential OrbMol-v2, refined in PBE0-D3(BJ). Only the potential's own saddle, which lies close by, was followed downhill to both sides.", "check_against_measurements": "This kind of step is unchecked, as the check had no such case. A check on 9 measured activation energies (of β-hydride elimination from alkyls of B, Al and Ga, and of the decay of SiH4, Si2H6 and GeH4) missed its marks, as only 5 gave a saddle in PBE0. With ωB97M-V added for such saddles, 9 of the same cases give one, and ωB97M-V is off by a mean of 10 kJ/mol (6.3%), and most on Si2H6, whose saddle lies under its products. Its changes between like molecules are 83% off, and too few are clear for a verdict.", "from_the_separate_reactants_to_the_saddle_without_tunnelling": {"enthalpy_at_298_K_kJ_per_mol": {"ωB97M-V": 178.3, "PBE0-D3(BJ)": 173.4, "r²SCAN-D4": 167.1, "ωB97M(2)": 185.8, "CCSD(T)": 187.0}, "agreement": "The 5 values agree on its sign. They span 20 kJ/mol, or 11% of ωB97M-V's.", "its_parts_kJ_per_mol": {"ωB97M-V electronic energy": 184.0, "spin–orbit shift": 0.0, "PBE0-D3(BJ) zero-point energy": 0.2, "heating to 298 K": -5.9}, "PBE0-D3(BJ)_entropy_at_298_K_J_per_mol_K": -157, "ωB97M-V_Gibbs_energy_at_1_bar_kJ_per_mol": {"298 K": 225, "500 K": 257, "700 K": 289}, "D3(BJ)_dispersion's_part_of_PBE0's_value_kJ_per_mol": -9.3}, "saddle_in_PBE0-D3(BJ)": {"imaginary_wavenumber_cm⁻¹": 861, "breaking": [{"bond": "O–H", "length_Å": 1.081, "order": 0.53}, {"bond": "Si–C", "length_Å": 2.233, "order": 0.42}], "forming": [{"bond": "C–H", "length_Å": 1.539, "order": 0.24}, {"bond": "Si–O", "length_Å": 1.907, "order": 0.43}], "moving_hydrogen's_intrinsic_charge_e": 0.38, "centre's_intrinsic_charge_e": 1.43, "atoms_Å": "Si 0.000 0.000 0.000; C 0.565 -0.961 -1.502; H 0.831 -0.287 -2.318; H 1.462 -1.542 -1.272; H -0.214 -1.645 -1.835; C 1.935 1.114 -0.019; H 1.788 1.395 -1.062; H 2.939 0.667 0.010; H 1.967 2.043 0.560; C -0.911 1.630 -0.096; H -1.941 1.477 -0.424; H -0.941 2.100 0.890; H -0.421 2.330 -0.773; C -3.083 -2.067 1.562; C -2.166 -0.871 1.451; O -1.249 -1.072 0.409; H -3.622 -2.221 0.626; H -2.510 -2.971 1.774; H -3.811 -1.923 2.363; H -2.762 0.034 1.268; H -1.644 -0.713 2.405; O 0.811 -0.368 1.686; H 1.577 0.148 1.124; H 0.943 -1.308 1.846"}}, "rates": {"method": "Transition-state theory for this one path, with no tunnelling or recrossing, for a free precursor molecule in 100 Pa of the co-reactant. It's capped where the step or its reverse would outrun the collisions of hard spheres 5 Å across. Where the two bind by over about 90 kJ/mol, most of the precursor can be held as their complex, and reacts more slowly than this. It's the forward rate alone, in the high-pressure limit, so a small molecule at a reactor's pressure can be far slower, and a surface far faster. The rates aren't checked against measurements, and an error of 10 kJ/mol changes one 8-fold at 300 °C. The methods share their entropies, whose error can be tenfold too, and isn't in the spread.", "200 °C": {"log10_of_the_rate_per_s": {"ωB97M-V": -17.9, "PBE0-D3(BJ)": -17.4, "r²SCAN-D4": -16.7, "ωB97M(2)": -18.8, "CCSD(T)": -18.9}, "spread_across_methods_in_powers_of_ten": 2.2, "in_ωB97M-V": {"set_by": "the saddle", "ΔH_kJ_per_mol": 178, "log10_of_the_prefactor_of_exp(−ΔH/RT)_per_s": 1.8}}, "300 °C": {"log10_of_the_rate_per_s": {"ωB97M-V": -14.4, "PBE0-D3(BJ)": -14.0, "r²SCAN-D4": -13.4, "ωB97M(2)": -15.1, "CCSD(T)": -15.2}, "spread_across_methods_in_powers_of_ten": 1.8, "in_ωB97M-V": {"set_by": "the saddle", "ΔH_kJ_per_mol": 179, "log10_of_the_prefactor_of_exp(−ΔH/RT)_per_s": 1.9}}, "400 °C": {"log10_of_the_rate_per_s": {"ωB97M-V": -12.0, "PBE0-D3(BJ)": -11.6, "r²SCAN-D4": -11.1, "ωB97M(2)": -12.5, "CCSD(T)": -12.6}, "spread_across_methods_in_powers_of_ten": 1.5, "in_ωB97M-V": {"set_by": "the saddle", "ΔH_kJ_per_mol": 180, "log10_of_the_prefactor_of_exp(−ΔH/RT)_per_s": 2.0}}}, "species": [{"species": "SiMe3(OEt)", "name": "ethoxytrimethylsilane", "formula": "C5H14OSi", "spin": "singlet", "starts_relaxed": {"by the learned potential": 32, "by DFT, until clearly higher": 3}, "in_PBE0-D3(BJ)": {"bonds_to_the_centre": [{"ligand": "Me", "count": 3, "distances_Å": {"Si–C": 1.87}, "bond_order": 0.85, "relaxed_force_constant_N_per_m": 284, "ligand's_intrinsic_charge_e": -0.32}, {"ligand": "OEt", "count": 1, "distances_Å": {"Si–O": 1.655}, "bond_order": 0.77, "relaxed_force_constant_N_per_m": 434, "ligand's_intrinsic_charge_e": -0.46}], "angles_degrees": {"C–Si–C": [109, 111], "C–Si–O": [105, 110]}, "centre's_charge_e": {"intrinsic": 1.39, "Bader": 2.97}, "dipole_moment_D": 0.94, "highest_filled_level_eV": -7.56, "orbital_gap_eV": 7.32, "zero_point_energy_kJ_per_mol": 476.3, "entropy_at_298_K_J_per_mol_K": 431, "strongest_harmonic_infrared_bands_[cm⁻¹,km/mol]": [[859, 210], [876, 125], [977, 99], [1157, 278], [1274, 131]], "atoms_Å": "Si 0.000 0.000 0.000; C 1.432 -0.939 -0.753; H 2.296 -0.283 -0.886; H 1.747 -1.771 -0.119; H 1.164 -1.343 -1.732; C 0.494 0.634 1.689; H 1.338 1.324 1.610; H 0.799 -0.179 2.352; H -0.332 1.166 2.165; C -0.539 1.396 -1.106; H -0.844 1.019 -2.084; H -1.387 1.929 -0.671; H 0.272 2.113 -1.256; C -2.707 -2.814 0.778; C -1.345 -2.174 0.883; O -1.324 -0.986 0.127; H -3.476 -2.138 1.154; H -2.939 -3.048 -0.262; H -2.743 -3.738 1.358; H -1.114 -1.959 1.935; H -0.577 -2.869 0.519"}}, {"species": "H2O", "name": "water", "formula": "H2O", "smiles": "O", "spin": "singlet"}, {"species": "SiMe2(OH)(OEt)", "name": "ethoxy(hydroxy)dimethylsilane", "formula": "C4H12O2Si", "spin": "singlet", "starts_relaxed": {"by the learned potential": 32, "by DFT, until clearly higher": 3}, "in_PBE0-D3(BJ)": {"bonds_to_the_centre": [{"ligand": "Me", "count": 2, "distances_Å": {"Si–C": 1.856}, "bond_order": 0.84, "relaxed_force_constant_N_per_m": 301, "ligand's_intrinsic_charge_e": -0.31}, {"ligand": "OH", "count": 1, "distances_Å": {"Si–O": 1.654}, "bond_order": 0.78, "relaxed_force_constant_N_per_m": 444, "ligand's_intrinsic_charge_e": -0.47}, {"ligand": "OEt", "count": 1, "distances_Å": {"Si–O": 1.646}, "bond_order": 0.77, "relaxed_force_constant_N_per_m": 450, "ligand's_intrinsic_charge_e": -0.46}], "angles_degrees": {"C–Si–C": [114], "C–Si–O": [104, 105, 112], "O–Si–O": [111]}, "centre's_charge_e": {"intrinsic": 1.55, "Bader": 3.07}, "dipole_moment_D": 0.43, "highest_filled_level_eV": -7.89, "orbital_gap_eV": 7.6, "zero_point_energy_kJ_per_mol": 418.4, "entropy_at_298_K_J_per_mol_K": 426, "strongest_harmonic_infrared_bands_[cm⁻¹,km/mol]": [[850, 119], [884, 246], [981, 108], [1151, 296], [1280, 98]], "atoms_Å": "Si 0.000 0.000 0.000; C 0.360 -1.062 1.479; H -0.101 -2.046 1.370; H 1.436 -1.202 1.608; H -0.037 -0.611 2.391; C 0.612 -0.713 -1.600; H 1.696 -0.839 -1.578; H 0.373 -0.054 -2.437; H 0.158 -1.687 -1.793; O -1.645 0.168 0.007; H -2.037 0.652 -0.719; C 1.204 3.673 0.898; C 0.584 2.336 1.220; O 0.737 1.468 0.115; H 2.264 3.557 0.668; H 0.714 4.124 0.034; H 1.106 4.353 1.746; H 1.067 1.900 2.103; H -0.480 2.459 1.459"}}, {"species": "CH4", "name": "methane", "formula": "CH4", "smiles": "C", "spin": "singlet"}], "run_times": ["search over shapes, conformers and spins, with the learned potential OrbMol-v2, 4 runs (3 to 21 atoms): 13 to 142 s each on 4 vCPUs (AMD EPYC).", "PBE0-D3(BJ) relaxations and vibrations, in the DFT code, 2 runs (19 to 21 atoms): 52 to 62 s each on 8 vCPUs (AMD EPYC).", "single points in four functionals, with PBE0's charges and bond orders, in the DFT code, 3 runs (19 to 24 atoms): 52 to 72 s each on 8 vCPUs (AMD EPYC).", "PBE0-D3(BJ) relaxations and vibrations, in the DFT code, 2 runs (3 to 5 atoms): 7 s each on 4 vCPUs (AMD EPYC).", "single points in four functionals, with PBE0's charges and bond orders, in the DFT code, 2 runs (3 to 5 atoms): 13 to 14 s each on 4 vCPUs (AMD EPYC).", "CCSD(T) in a triple-zeta basis, and MP2 in a quadruple-zeta one, in the DFT code, 2 runs (19 to 21 atoms): 129 to 178 s each on 16 vCPUs (AMD EPYC).", "CCSD(T) in a triple-zeta basis, and MP2 in a quadruple-zeta one, in the DFT code, 2 runs (3 to 5 atoms): 3 to 5 s each on 4 vCPUs (AMD EPYC).", "search for the saddle point, with the learned potential OrbMol-v2 (24 atoms): 579 s on 4 vCPUs (AMD EPYC).", "PBE0-D3(BJ) saddle search and vibrations, in the DFT code (24 atoms): 85 s on 8 vCPUs (AMD EPYC).", "CCSD(T) in a triple-zeta basis, and MP2 in a quadruple-zeta one, in the DFT code (24 atoms): 259 s on 32 vCPUs (AMD EPYC)."]}